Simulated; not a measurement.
{"formula": "NaAg2SbS4", "space_group": "I-42m", "property": "Bader charges", "method": {"name": "r²SCAN+rVV10, with Bader's analysis of the density", "program": "our DFT code", "known_error": "In our tests on over 100 crystals, our DFT code's and VASP's mean charges of an element differed by 0.01 e in the median, and by about 0.3 e at most, in perchlorates, where our DFT code's match a calculation with all the electrons."}, "notes": ["A Bader charge is not an oxidation state: in a salt it's usually smaller, and in an alloy it also counts how the atoms share the space.", "Our own script averages the atoms' charges, and gives any maximum of the density on a bond between two like atoms of a non-metal or metalloid to those atoms.", "The values leave out spin–orbit coupling.", "The remaining notes are on the crystal's structure and ground state.", "r²SCAN+rVV10 puts Cu's and Ag's filled d levels too high, so such a compound's gap is typically 0.6 to 1.1 eV too narrow, and can close."], "structure": {"cell": {"a": 6.232, "c": 10.216}, "sites": [["Na", "2a", 0, 0, 0], ["Ag", "4d", 0, 0.5, 0.25], ["Sb", "2b", 0, 0, 0.5], ["S", "8i", 0.2209, 0.2209, 0.3701]], "relaxed_in": "r²SCAN+rVV10", "starting_structure": "a calculated one from the Alexandria database"}, "values": {"mean_charges_e": {"Na": 0.87, "Ag": 0.43, "Sb": 1.65, "S": -0.84}, "mean_basin_volumes_Å3": {"Na": 10.7, "Ag": 22.9, "Sb": 19.1, "S": 30.7}}, "ground_state": {"method": "r²SCAN+rVV10", "program": "our DFT code", "energy_above_hull_meV_per_atom": 46, "magnetic_order": "none"}, "run_times": {"this_property": ["Our DFT code, r²SCAN+rVV10 single point with Bader charges (8 atoms, 200 k-points): 30 s on 4 vCPUs (Intel Xeon)."]}}